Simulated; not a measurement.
{"subject": "A step of wet etching: the Si–Si bond of SiH₂(OH)–SiF₃, attacked in water by HF₂⁻, with 3 further water molecules", "context": "The cluster is a free molecule that stands for one site of silicon, with no lattice to hold it. The etchant is met in buffered and dilute HF. Clusters and etchants are crossed systematically, so this needn't be a workable etch, and one step's rate isn't a film's etch rate.", "cluster_smiles": "O[SiH2:1][Si:2](F)(F)F", "etchant_smiles": "[F-:3].F", "numbered_atoms": "1 is the centre, 2 leaves it, and 3 or an atom like it attacks. Protons on N, O, S and halogens are free to move, so the names are of the starting forms.", "total_charge": -1, "method": {"search": "A learned potential (OrbMol-v2), with a correction for the solvent that we fitted to DFT, searched at random for the complexes, intermediates and saddles, with protons passing directly or by way of the other molecules. It kept only paths on which the named etchant breaks the named bond, though a water may bind the centre too, and which leave the cluster's other bonds whole. So an attack by another of the molecules, on another bond or on a capping group may be faster. Most of that search ran on a quicker network that we taught to copy the potential, which then refined the lowest. All structures are closed shells, so no path by way of radicals, or of the solid's own electrons and holes, was searched.", "structures_and_vibrations": "B3LYP-D4 in PySCF, in a C-PCM continuum of water with SMD's radii (but at least 2 Å for metals), then converged the lowest candidates, followed each saddle downhill to both its ends by relaxations in short steps, and gave the vibrations, by differences of its forces. Its basis is def2-SVP on H to F, and def2-TZVP on heavier atoms without the main groups' f functions, with diffuse functions on N, chalcogens and halogens. Every structure, vibration and energy here is from DFT or beyond. ", "energies": "Final energies are single points by PySCF, in the def2-TZVPD basis with density fitting, in SMD's continuum of water at 25 °C, with SMD18's radii for Br and I and at least 2 Å for each metal. Elements past Kr have def2's scalar-relativistic core potentials, and there is no other relativity, no spin–orbit coupling and no counterpoise correction. The second continuum is C-PCM, with 1.2 times the van der Waals radii (1.32 Å for H, and at least 2.4 Å for metals) and no surface tensions. The values in a vacuum are on the same structures. There most ions with two or more negative charges don't bind their last electrons, which only the basis holds in. CCSD(T) is a composite estimate of its basis limit in a vacuum, with ωB97M-V's solvation energy added: Hartree–Fock in quadruple zeta, MP2's correlation extrapolated from triple and quadruple zeta (both by PySCF), and Psi4's DLPNO-CCSD(T) less its local MP2 in triple zeta, with its normal cut-offs, but for a tight one on pairs and looser ones on triples. The bases are jun-cc-pV(n+d)Z for H, B to F and Al to Cl, cc-pwCVnZ for the d block, and aug-cc-pwCVnZ less its highest diffuse shell for the heavier p block, with core potentials from Cu on. The d block's outer cores and the heavier p block's d shells are correlated, and other cores are frozen. On 14 small reactions of ours, the local approximation was 0.014 eV (0.6% of their mean size) from canonical CCSD(T) on average, and at most 0.04 eV (3%), and bound every complex a little too weakly.", "charges_and_bond_orders": "Charges, Wiberg's bond orders (both in intrinsic atomic orbitals) and frontier levels are ωB97M-V's in SMD. Atoms are numbered by their lines in that point's own structure, and angles are in degrees.", "free_energies": "A free energy adds to each method's energy the zero-point and thermal terms of a rigid rotor and harmonic oscillator, with Grimme's free-rotor entropy for soft modes, at 1 mol/L. Each state is the lowest arrangement that was found for it, with no symmetry number or entropy of conformers, so values are for one bond. Changes of conformer and of hydrogen bonds, the moves of protons away from an intermediate's centre or within the reactants' and products' complexes, and a metal's uptake of water are all taken to be fast.", "barriers_and_rates": "The barrier is the largest rise in free energy along the path, from the separate reactants, their complex, or any intermediate that is reached before that rise's top. B3LYP-D4, with estimated thermal terms, judges which minima off the path are so reached. But where such a minimum seemed deep enough to raise the barrier, and its way in lay within about 30 kJ/mol of that top, ωB97M-V at 25 °C settles it for all methods. Every method's barrier is along the path that is lowest by ωB97M-V, which needn't be its own lowest. Rates are Eyring's, with no tunnelling or recrossing. The continuum is that of pure water at 25 °C at every temperature, which is a rough stand-in for a hot or concentrated bath, and its own entropy is counted in the energy. Bringing molecules together costs a gas's entropy here, so a barrier from the separate reactants probably grows too fast with temperature, by roughly 15 kJ/mol in 100 K, and these rates give no reliable activation energy."}, "known_errors": "These calculations missed their check against measurements, in every method. On 31 measured rates of molecules in water, ωB97M-V's barriers are 13 kJ/mol (17%) off on average, which is over a hundredfold in rate. It orders 49 of 53 clearly different pairs of molecules' rates rightly, but its differences are about as far off as the measured ones are large. Against 19 etch rates of Si, Ge and their compounds, each taken as one site's barrier, it's 27 kJ/mol (30%) off, and orders only 16 of 21 clear pairs rightly, so it doesn't predict selectivities. Its 22 activation energies are 30 kJ/mol (51%) too low on average. No molecule tested an oxidation, fluoride's attack on Si, or any bond of Si or Ge but Si–O, and nothing tested HfO₂, ZrO₂, a low-k film or any III–V compound but AlN. For Si–Si and Si–H bonds, ωB97M-V's barriers are 4 kJ/mol (5%) off on average against five etch rates of silicon, in baths with no oxidant. In our own tests, three new searches in place of the one, with an earlier and less thorough way of following them up, moved 102 barriers by 4 kJ/mol (6%) on average, 13 of them by over 10, and by at most 26. Converging and vibrating the structures again in a triple-zeta basis on every atom moved 21 smaller cases' barriers by 1.2 kJ/mol (1.4%) on average, and by at most 4. The forces leave out the grid's response. Adding it, on a finer grid, moved 34 structures' free energies by 0.3 kJ/mol on average (0.4% of a typical barrier), and by at most 3.", "separate_reactants": {"about": "The zero of every level is the cluster alone at 1 mol/L, and the etchant together with its waters at 1 mol/L, each in the continuum. The etchant's waters are arranged as in a further search, for forms with fewer hydrogen bonds, whose softer vibrations lower the free energy. ", "cluster": {"centre": "Si2", "centre's_charge": 0.85, "centre's_neighbours": [{"atoms": "Si2–Si3", "group": "Si(F)(F)(F), which leaves", "length_ang": 2.35, "bond_order": 0.88, "charge": 1.65}, {"atoms": "Si2–O1", "group": "OH", "length_ang": 1.651, "bond_order": 0.76, "charge": -0.91, "hydrogen_bonds_accepted": 0, "angle_from_the_leaving_atom": 109}, {"atoms": "Si2–H8", "group": "H", "length_ang": 1.481, "bond_order": 0.91, "charge": -0.15, "angle_from_the_leaving_atom": 107}, {"atoms": "Si2–H9", "group": "H", "length_ang": 1.476, "bond_order": 0.93, "charge": -0.13, "angle_from_the_leaving_atom": 108}], "highest_filled_eV": -10.71, "lowest_empty_eV": 0.582}, "etchant_with_its_waters": {"molecules": "HF₂⁻ + 3 H₂O", "highest_filled_eV": -11.33, "imaginary_modes_counted_as_real_per_cm": ["52i"]}}, "mechanism": "associative: the centre takes a new group, and the bond breaks afterwards", "lowest_path_found": [{"point": "the reactants' complex", "molecules": "Si₂H₃OF₃ + HF₂⁻ + 3 H₂O", "free_energy_at_25_C_kJ_per_mol": {"ωB97M-V": 12.9, "PBE0-D3(BJ)": 20.1, "r²SCAN-D4": 7.9, "LC-ωPBE-D3(BJ)": 22.5, "CCSD(T)": 23.7, "ωB97M-V in C-PCM": 8.6}, "energy_without_thermal_terms_by_ωB97M-V_kJ_per_mol": -59.3, "centre": "Si2", "centre's_charge": 0.83, "centre's_neighbours": [{"atoms": "Si2–Si3", "group": "Si(F)(F)(F), which leaves", "length_ang": 2.33, "bond_order": 0.88, "charge": 1.59}, {"atoms": "Si2–O1", "group": "OH", "length_ang": 1.658, "bond_order": 0.74, "charge": -0.94, "hydrogen_bonds_accepted": 0, "angle_from_the_leaving_atom": 110}, {"atoms": "Si2–H13", "group": "H", "length_ang": 1.478, "bond_order": 0.9, "charge": -0.18, "angle_from_the_leaving_atom": 111}, {"atoms": "Si2–H14", "group": "H", "length_ang": 1.479, "bond_order": 0.91, "charge": -0.16, "angle_from_the_leaving_atom": 109}]}, {"point": "saddle 1", "what": "Between the two ends of its descents, Si2–F7 forms.", "unstable_mode_per_cm": "54i", "that_mode_mostly_changes": ["Si2–F7"], "free_energy_at_25_C_kJ_per_mol": {"ωB97M-V": 31.8, "PBE0-D3(BJ)": 32.4, "r²SCAN-D4": 26.3, "LC-ωPBE-D3(BJ)": 39.7, "CCSD(T)": 41.0, "ωB97M-V in C-PCM": 24.8}, "energy_without_thermal_terms_by_ωB97M-V_kJ_per_mol": -40.1, "centre": "Si2", "centre's_charge": 0.87, "centre's_neighbours": [{"atoms": "Si2–Si3", "group": "Si(F)(F)(F), which leaves", "length_ang": 2.365, "bond_order": 0.86, "charge": 1.6}, {"atoms": "Si2–O1", "group": "OH", "length_ang": 1.639, "bond_order": 0.79, "charge": -0.93, "hydrogen_bonds_accepted": 0, "angle_from_the_leaving_atom": 97}, {"atoms": "Si2–F7", "group": "F", "length_ang": 2.47, "bond_order": 0.1, "charge": -0.61, "hydrogen_bonds_accepted": 2, "angle_from_the_leaving_atom": 176}, {"atoms": "Si2–H13", "group": "H", "length_ang": 1.478, "bond_order": 0.88, "charge": -0.17, "angle_from_the_leaving_atom": 103}, {"atoms": "Si2–H14", "group": "H", "length_ang": 1.478, "bond_order": 0.88, "charge": -0.18, "angle_from_the_leaving_atom": 102}]}, {"point": "intermediate 1", "what": "an adduct", "molecules": "Si₂H₃OF₄⁻ + HF + 3 H₂O", "free_energy_at_25_C_kJ_per_mol": {"ωB97M-V": 8.8, "PBE0-D3(BJ)": 12.7, "r²SCAN-D4": 7.0, "LC-ωPBE-D3(BJ)": 22.4, "CCSD(T)": 22.1, "ωB97M-V in C-PCM": 3.3}, "energy_without_thermal_terms_by_ωB97M-V_kJ_per_mol": -69.3, "centre": "Si2", "centre's_charge": 1.03, "centre's_neighbours": [{"atoms": "Si2–Si3", "group": "Si(F)(F)(F), which leaves", "length_ang": 2.48, "bond_order": 0.74, "charge": 1.44}, {"atoms": "Si2–O1", "group": "OH", "length_ang": 1.691, "bond_order": 0.67, "charge": -0.9, "hydrogen_bonds_accepted": 1, "angle_from_the_leaving_atom": 86}, {"atoms": "Si2–F7", "group": "F", "length_ang": 1.765, "bond_order": 0.4, "charge": -0.65, "hydrogen_bonds_accepted": 1, "angle_from_the_leaving_atom": 178}, {"atoms": "Si2–H13", "group": "H", "length_ang": 1.488, "bond_order": 0.85, "charge": -0.21, "angle_from_the_leaving_atom": 90}, {"atoms": "Si2–H14", "group": "H", "length_ang": 1.489, "bond_order": 0.84, "charge": -0.22, "angle_from_the_leaving_atom": 90}]}, {"point": "saddle 2", "what": "Between the two ends of its descents, Si2–Si3 breaks.", "unstable_mode_per_cm": "57i", "that_mode_mostly_changes": ["Si2–Si3"], "free_energy_at_25_C_kJ_per_mol": {"ωB97M-V": 16.2, "PBE0-D3(BJ)": 24.7, "r²SCAN-D4": 23.5, "LC-ωPBE-D3(BJ)": 39.8, "CCSD(T)": 37.3, "ωB97M-V in C-PCM": 10.6}, "energy_without_thermal_terms_by_ωB97M-V_kJ_per_mol": -65.4, "centre": "Si2", "centre's_charge": 1.25, "centre's_neighbours": [{"atoms": "Si2–Si3", "group": "Si(F)(F)(F), which leaves", "length_ang": 2.894, "bond_order": 0.43, "charge": 1.18}, {"atoms": "Si2–O1", "group": "OH", "length_ang": 1.658, "bond_order": 0.72, "charge": -0.9, "hydrogen_bonds_accepted": 1, "angle_from_the_leaving_atom": 88}, {"atoms": "Si2–F7", "group": "F", "length_ang": 1.675, "bond_order": 0.5, "charge": -0.65, "hydrogen_bonds_accepted": 0, "angle_from_the_leaving_atom": 175}, {"atoms": "Si2–H13", "group": "H", "length_ang": 1.473, "bond_order": 0.86, "charge": -0.2, "angle_from_the_leaving_atom": 81}, {"atoms": "Si2–H14", "group": "H", "length_ang": 1.474, "bond_order": 0.86, "charge": -0.21, "angle_from_the_leaving_atom": 78}]}, {"point": "intermediate 2", "what": "an intermediate with the bond broken and a new group on the centre", "molecules": "SiF₃⁻ + SiH₃OF + HF + 3 H₂O", "free_energy_at_25_C_kJ_per_mol": {"ωB97M-V": 3.2, "PBE0-D3(BJ)": 21.1, "r²SCAN-D4": 15.9, "LC-ωPBE-D3(BJ)": 39.2, "CCSD(T)": 25.8, "ωB97M-V in C-PCM": -0.3}, "energy_without_thermal_terms_by_ωB97M-V_kJ_per_mol": -75.2, "centre": "Si2", "centre's_charge": 1.45, "centre's_neighbours": [{"atoms": "Si2–Si3", "group": "Si(F)(F)(F), which leaves", "length_ang": 5.418, "bond_order": 0, "charge": 0.96}, {"atoms": "Si2–O1", "group": "OH", "length_ang": 1.628, "bond_order": 0.81, "charge": -0.91, "hydrogen_bonds_accepted": 1, "angle_from_the_leaving_atom": 67}, {"atoms": "Si2–F7", "group": "F", "length_ang": 1.628, "bond_order": 0.6, "charge": -0.6, "hydrogen_bonds_accepted": 0, "angle_from_the_leaving_atom": 45}, {"atoms": "Si2–H13", "group": "H", "length_ang": 1.472, "bond_order": 0.89, "charge": -0.19, "angle_from_the_leaving_atom": 135}, {"atoms": "Si2–H14", "group": "H", "length_ang": 1.476, "bond_order": 0.88, "charge": -0.2, "angle_from_the_leaving_atom": 108}]}, {"point": "saddle 3", "what": "Between the two ends of its descents, H18 moves from O1 to O9.", "unstable_mode_per_cm": "617i", "that_mode_mostly_changes": ["O1–H18", "O9–H18"], "free_energy_at_25_C_kJ_per_mol": {"ωB97M-V": 22.8, "PBE0-D3(BJ)": 29.7, "r²SCAN-D4": 27.1, "LC-ωPBE-D3(BJ)": 45.9, "CCSD(T)": 41.4, "ωB97M-V in C-PCM": 16.7}, "energy_without_thermal_terms_by_ωB97M-V_kJ_per_mol": -38.8, "note": "By ωB97M-V, with the thermal terms, it lies under a neighbouring minimum, and so is no barrier from that side.", "centre": "Si2", "centre's_charge": 1.43, "centre's_neighbours": [{"atoms": "Si2–Si3", "group": "Si(F)(F)(F), which leaves", "length_ang": 4.297, "bond_order": 0, "charge": 1.06}, {"atoms": "Si2–O1", "group": "O", "length_ang": 1.621, "bond_order": 0.83, "charge": -0.93, "hydrogen_bonds_accepted": 3, "angle_from_the_leaving_atom": 83}, {"atoms": "Si2–F7", "group": "F", "length_ang": 1.63, "bond_order": 0.6, "charge": -0.6, "hydrogen_bonds_accepted": 0, "angle_from_the_leaving_atom": 66}, {"atoms": "Si2–H13", "group": "H", "length_ang": 1.476, "bond_order": 0.88, "charge": -0.19, "angle_from_the_leaving_atom": 166}, {"atoms": "Si2–H14", "group": "H", "length_ang": 1.477, "bond_order": 0.87, "charge": -0.2, "angle_from_the_leaving_atom": 61}], "other_changing_bonds": [{"atoms": "O1–H18", "length_ang": 1.23, "bond_order": 0.4}, {"atoms": "O9–H18", "length_ang": 1.191, "bond_order": 0.44}], "other_imaginary_modes_counted_as_real_per_cm": ["26i"]}, {"point": "intermediate 3", "what": "an intermediate with the bond broken and a new group on the centre", "molecules": "SiF₃⁻ + SiH₂OF⁻ + HF + H₃O⁺ + 2 H₂O", "free_energy_at_25_C_kJ_per_mol": {"ωB97M-V": 29.9, "PBE0-D3(BJ)": 34.9, "r²SCAN-D4": 30.9, "LC-ωPBE-D3(BJ)": 51.6, "CCSD(T)": 48.2, "ωB97M-V in C-PCM": 25.1}, "energy_without_thermal_terms_by_ωB97M-V_kJ_per_mol": -37.3, "centre": "Si2", "centre's_charge": 1.42, "centre's_neighbours": [{"atoms": "Si2–Si3", "group": "Si(F)(F)(F), which leaves", "length_ang": 4.335, "bond_order": 0, "charge": 1.1}, {"atoms": "Si2–O1", "group": "O", "length_ang": 1.609, "bond_order": 0.87, "charge": -0.98, "hydrogen_bonds_accepted": 3, "angle_from_the_leaving_atom": 82}, {"atoms": "Si2–F7", "group": "F", "length_ang": 1.635, "bond_order": 0.59, "charge": -0.6, "hydrogen_bonds_accepted": 0, "angle_from_the_leaving_atom": 54}, {"atoms": "Si2–H13", "group": "H", "length_ang": 1.481, "bond_order": 0.87, "charge": -0.21, "angle_from_the_leaving_atom": 159}, {"atoms": "Si2–H14", "group": "H", "length_ang": 1.48, "bond_order": 0.87, "charge": -0.21, "angle_from_the_leaving_atom": 74}]}, {"point": "saddle 4", "what": "Between the two ends of its descents, H16 moves from O9 to Si3.", "unstable_mode_per_cm": "872i", "that_mode_mostly_changes": ["O9–H16", "Si3–H16"], "free_energy_at_25_C_kJ_per_mol": {"ωB97M-V": 28.6, "PBE0-D3(BJ)": 30.3, "r²SCAN-D4": 21.0, "LC-ωPBE-D3(BJ)": 46.5, "CCSD(T)": 45.2, "ωB97M-V in C-PCM": 20.8}, "energy_without_thermal_terms_by_ωB97M-V_kJ_per_mol": -32.6, "note": "By ωB97M-V, with the thermal terms, it lies under a neighbouring minimum, and so is no barrier from that side.", "centre": "Si2", "centre's_charge": 1.42, "centre's_neighbours": [{"atoms": "Si2–Si3", "group": "Si(F)(F)(F), which leaves", "length_ang": 4.278, "bond_order": 0, "charge": 1.29}, {"atoms": "Si2–O1", "group": "O", "length_ang": 1.605, "bond_order": 0.89, "charge": -0.99, "hydrogen_bonds_accepted": 3, "angle_from_the_leaving_atom": 83}, {"atoms": "Si2–F7", "group": "F", "length_ang": 1.637, "bond_order": 0.59, "charge": -0.6, "hydrogen_bonds_accepted": 0, "angle_from_the_leaving_atom": 49}, {"atoms": "Si2–H13", "group": "H", "length_ang": 1.482, "bond_order": 0.87, "charge": -0.21, "angle_from_the_leaving_atom": 154}, {"atoms": "Si2–H14", "group": "H", "length_ang": 1.481, "bond_order": 0.86, "charge": -0.22, "angle_from_the_leaving_atom": 78}], "other_changing_bonds": [{"atoms": "Si3–H16", "length_ang": 1.876, "bond_order": 0.49}, {"atoms": "O9–H16", "length_ang": 1.178, "bond_order": 0.41}]}, {"point": "the products' complex", "molecules": "SiH₃OF₂⁻ + SiHF₃ + 3 H₂O", "free_energy_at_25_C_kJ_per_mol": {"ωB97M-V": -114.0, "PBE0-D3(BJ)": -83.5, "r²SCAN-D4": -107.0, "LC-ωPBE-D3(BJ)": -89.6, "CCSD(T)": -107.6, "ωB97M-V in C-PCM": -117.2}, "energy_without_thermal_terms_by_ωB97M-V_kJ_per_mol": -193.3, "centre": "Si2", "centre's_charge": 1.44, "centre's_neighbours": [{"atoms": "Si2–Si3", "group": "SiH(F)(F)(F), which leaves", "length_ang": 3.817, "bond_order": 0, "charge": 1.84}, {"atoms": "Si2–O1", "group": "OH", "length_ang": 1.706, "bond_order": 0.64, "charge": -0.86, "hydrogen_bonds_accepted": 1}, {"atoms": "Si2–F7", "group": "F", "length_ang": 1.758, "bond_order": 0.43, "charge": -0.65, "hydrogen_bonds_accepted": 1}, {"atoms": "Si2–F8", "group": "F", "length_ang": 1.747, "bond_order": 0.46, "charge": -0.68, "hydrogen_bonds_accepted": 0}, {"atoms": "Si2–H13", "group": "H", "length_ang": 1.484, "bond_order": 0.85, "charge": -0.24}, {"atoms": "Si2–H14", "group": "H", "length_ang": 1.484, "bond_order": 0.85, "charge": -0.25}]}], "barrier": {"at_25_C_kJ_per_mol": {"ωB97M-V": 31.8, "PBE0-D3(BJ)": 34.9, "r²SCAN-D4": 30.9, "LC-ωPBE-D3(BJ)": 51.6, "CCSD(T)": 48.2, "ωB97M-V in C-PCM": 25.4}, "range_over_the_methods_kJ_per_mol": 26.2, "that_range_as_percent_of_ωB97M-V's_barrier": 82, "by_ωB97M-V_it_runs": "from the separate reactants to saddle 1", "its_parts_by_ωB97M-V_kJ_per_mol": {"energy_in_a_vacuum": -112.8, "the_continuum": 72.7, "zero_point_energy": 10.5, "thermal_enthalpy": -5.6, "minus_T_times_entropy": 67.1}, "the_same_rise_by_the_structures'_B3LYP-D4_kJ_per_mol": 32.5}, "rates": [{"celsius": 25, "barrier_by_ωB97M-V_kJ_per_mol": 31.8, "log10_of_the_rate_per_second_with_1_mol_per_L_of_etchant": {"ωB97M-V": 7.2, "PBE0-D3(BJ)": 6.7, "r²SCAN-D4": 7.4, "LC-ωPBE-D3(BJ)": 3.8, "CCSD(T)": 4.3, "ωB97M-V in C-PCM": 8.3}, "log10_of_the_dilute_rate_constant_from_the_separate_reactants_by_ωB97M-V_L_per_mol_s": 7.2}, {"celsius": 80, "barrier_by_ωB97M-V_kJ_per_mol": 43.9, "log10_of_the_rate_per_second_with_1_mol_per_L_of_etchant": {"ωB97M-V": 6.4, "PBE0-D3(BJ)": 6.0, "r²SCAN-D4": 6.6, "LC-ωPBE-D3(BJ)": 3.5, "CCSD(T)": 4.0, "ωB97M-V in C-PCM": 7.4}}], "another_path": {"mechanism": "associative: the centre takes a new group, and the bond breaks afterwards", "points": ["the reactants' complex", "saddle 1", "intermediate 1", "saddle 2", "intermediate 2", {"point": "saddle 5", "what": "Between the two ends of its descents, Si2–F8 forms and H21 moves from F8 to O11.", "unstable_mode_per_cm": "206i", "that_mode_mostly_changes": ["F8–H21", "Si2–F8", "O11–H21"], "free_energy_at_25_C_kJ_per_mol": {"ωB97M-V": 17.2, "PBE0-D3(BJ)": 40.0, "r²SCAN-D4": 32.4, "LC-ωPBE-D3(BJ)": 54.7, "CCSD(T)": 46.1, "ωB97M-V in C-PCM": 15.8}, "energy_without_thermal_terms_by_ωB97M-V_kJ_per_mol": -61.1, "centre": "Si2", "centre's_charge": 1.43, "centre's_neighbours": [{"atoms": "Si2–Si3", "group": "Si(F)(F)(F), which leaves", "length_ang": 5.057, "bond_order": 0, "charge": 0.97}, {"atoms": "Si2–O1", "group": "OH", "length_ang": 1.653, "bond_order": 0.74, "charge": -0.9, "hydrogen_bonds_accepted": 1, "angle_from_the_leaving_atom": 38}, {"atoms": "Si2–F7", "group": "F", "length_ang": 1.67, "bond_order": 0.54, "charge": -0.64, "hydrogen_bonds_accepted": 0, "angle_from_the_leaving_atom": 99}, {"atoms": "Si2–F8", "group": "F", "length_ang": 2.237, "bond_order": 0.19, "charge": -0.61, "hydrogen_bonds_accepted": 1, "angle_from_the_leaving_atom": 87}, {"atoms": "Si2–H13", "group": "H", "length_ang": 1.467, "bond_order": 0.89, "charge": -0.2, "angle_from_the_leaving_atom": 148}, {"atoms": "Si2–H14", "group": "H", "length_ang": 1.471, "bond_order": 0.87, "charge": -0.22, "angle_from_the_leaving_atom": 80}], "other_changing_bonds": [{"atoms": "F8–H21", "length_ang": 1.176, "bond_order": 0.38}, {"atoms": "O11–H21", "length_ang": 1.173, "bond_order": 0.45}]}, {"point": "intermediate 4", "what": "an intermediate with the bond broken and a new group on the centre", "molecules": "SiH₃OF₂⁻ + SiF₃⁻ + H₃O⁺ + 2 H₂O", "free_energy_at_25_C_kJ_per_mol": {"ωB97M-V": 1.4, "PBE0-D3(BJ)": 24.9, "r²SCAN-D4": 14.7, "LC-ωPBE-D3(BJ)": 38.4, "CCSD(T)": 30.0, "ωB97M-V in C-PCM": 5.7}, "energy_without_thermal_terms_by_ωB97M-V_kJ_per_mol": -84.4, "centre": "Si2", "centre's_charge": 1.45, "centre's_neighbours": [{"atoms": "Si2–Si3", "group": "Si(F)(F)(F), which leaves", "length_ang": 4.865, "bond_order": 0, "charge": 0.97}, {"atoms": "Si2–O1", "group": "OH", "length_ang": 1.706, "bond_order": 0.64, "charge": -0.85, "hydrogen_bonds_accepted": 1, "angle_from_the_leaving_atom": 46}, {"atoms": "Si2–F7", "group": "F", "length_ang": 1.738, "bond_order": 0.46, "charge": -0.68, "hydrogen_bonds_accepted": 0, "angle_from_the_leaving_atom": 69}, {"atoms": "Si2–F8", "group": "F", "length_ang": 1.771, "bond_order": 0.43, "charge": -0.65, "hydrogen_bonds_accepted": 1, "angle_from_the_leaving_atom": 110}, {"atoms": "Si2–H13", "group": "H", "length_ang": 1.483, "bond_order": 0.86, "charge": -0.24, "angle_from_the_leaving_atom": 151}, {"atoms": "Si2–H14", "group": "H", "length_ang": 1.483, "bond_order": 0.84, "charge": -0.25, "angle_from_the_leaving_atom": 79}]}, {"point": "saddle 6", "what": "Between the two ends of its descents, H18 moves from O9 to Si3.", "unstable_mode_per_cm": "929i", "that_mode_mostly_changes": ["O9–H18", "Si3–H18"], "free_energy_at_25_C_kJ_per_mol": {"ωB97M-V": -8.5, "PBE0-D3(BJ)": 2.6, "r²SCAN-D4": -9.7, "LC-ωPBE-D3(BJ)": 13.9, "CCSD(T)": 12.1, "ωB97M-V in C-PCM": -11.6}, "energy_without_thermal_terms_by_ωB97M-V_kJ_per_mol": -82.3, "note": "By ωB97M-V, with the thermal terms, it lies under a neighbouring minimum, and so is no barrier from that side.", "centre": "Si2", "centre's_charge": 1.45, "centre's_neighbours": [{"atoms": "Si2–Si3", "group": "Si(F)(F)(F), which leaves", "length_ang": 4.483, "bond_order": 0, "charge": 1.3}, {"atoms": "Si2–O1", "group": "OH", "length_ang": 1.704, "bond_order": 0.65, "charge": -0.87, "hydrogen_bonds_accepted": 1, "angle_from_the_leaving_atom": 75}, {"atoms": "Si2–F7", "group": "F", "length_ang": 1.767, "bond_order": 0.43, "charge": -0.65, "hydrogen_bonds_accepted": 1, "angle_from_the_leaving_atom": 80}, {"atoms": "Si2–F8", "group": "F", "length_ang": 1.744, "bond_order": 0.46, "charge": -0.68, "hydrogen_bonds_accepted": 0, "angle_from_the_leaving_atom": 100}, {"atoms": "Si2–H13", "group": "H", "length_ang": 1.484, "bond_order": 0.85, "charge": -0.24, "angle_from_the_leaving_atom": 163}, {"atoms": "Si2–H14", "group": "H", "length_ang": 1.484, "bond_order": 0.84, "charge": -0.25, "angle_from_the_leaving_atom": 44}], "other_changing_bonds": [{"atoms": "Si3–H18", "length_ang": 1.86, "bond_order": 0.5}, {"atoms": "O9–H18", "length_ang": 1.187, "bond_order": 0.4}], "other_imaginary_modes_counted_as_real_per_cm": ["19i"]}, "the products' complex"], "barrier_at_25_C_kJ_per_mol": {"ωB97M-V": 31.8, "PBE0-D3(BJ)": 40.0, "r²SCAN-D4": 32.4, "LC-ωPBE-D3(BJ)": 54.7, "CCSD(T)": 46.1, "ωB97M-V in C-PCM": 24.8}}, "net_reaction": {"about": "That bond's reaction with the neutral reagent, between separate molecules in the continuum with no explicit water, each at 1 mol/L but for water, which is pure. Against eight measured equilibria, ωB97M-V's net reactions are 28 kJ/mol (109%) too favourable for the four in which HF replaces a borate's OH, and 6 (47%) off on average for the rest. Against the NBS tables (Wagman et al., J. Phys. Chem. Ref. Data 11, Suppl. 2, 1982), ωB97M-V in SMD hydrates a lone HF 14 kJ/mol (43%) too weakly, and a water 4 kJ/mol (16%) too strongly, which by itself makes the side with HF too high.", "smiles": "F + O[SiH2][Si](F)(F)F >> F[SiH](F)F + O[SiH2]F", "free_energy_at_25_C_kJ_per_mol": {"ωB97M-V": -162.9, "PBE0-D3(BJ)": -142.1, "r²SCAN-D4": -159.0, "LC-ωPBE-D3(BJ)": -147.8, "CCSD(T)": -162.2, "ωB97M-V in C-PCM": -164.3}, "energy_without_thermal_terms_by_ωB97M-V_kJ_per_mol": -156.6}, "other_saddles_or_held_points": {"about": "These are the structures' own B3LYP-D4 energies, with no thermal terms, above the reactants' complex. None is on the paths above.", "list": [{"between": ["intermediate 4", "an intermediate with the bond broken and a new group on the centre"], "is_a_saddle": true, "energy_kJ_per_mol": -7.9, "changing_bonds_ang": ["O–H 1.22", "O–H 1.19"]}, {"between": ["intermediate 2", "a side reaction's product"], "is_a_saddle": true, "energy_kJ_per_mol": 0.9, "changing_bonds_ang": ["Si–H 1.85", "O–H 1.19"]}, {"between": ["the products' complex", "an intermediate with the bond broken and a new group on the centre"], "is_a_saddle": true, "energy_kJ_per_mol": 9.7, "changing_bonds_ang": ["O–H 1.23", "Si–H 1.80"]}, {"between": ["intermediate 2", "an intermediate with the bond broken and a new group on the centre"], "is_a_saddle": true, "energy_kJ_per_mol": 24.3, "changing_bonds_ang": ["Si–F 2.21", "F–H 1.36", "O–H 1.07"]}, {"between": ["an intermediate with the bond broken and a new group on the centre", "a side reaction's product"], "is_a_saddle": true, "energy_kJ_per_mol": 28.7, "changing_bonds_ang": ["Si–H 1.83", "F–H 1.32", "O–H 1.08", "O–H 1.21"]}]}, "starts_in_the_search": 8858, "series": ["SiH₂(OH) bound to a substituted Si, in which what changes is the group that leaves", "SiH₂(OH)–SiF₃ with each etchant"], "structures_ang": {"the separate cluster": ["O 0.726 1.926 -0.126", "Si 1.017 0.336 0.210", "Si -0.917 -0.915 -0.255", "F -1.420 -0.778 -1.772", "F -0.752 -2.492 -0.010", "F -2.179 -0.480 0.635", "H 0.068 2.417 0.393", "H 1.367 0.093 1.629", "H 2.088 -0.108 -0.704"], "the reactants' complex": ["O 2.202 -1.265 -1.187", "Si 0.562 -1.266 -0.945", "Si -0.324 0.833 -1.432", "F -1.331 1.635 -0.466", "F -1.208 0.733 -2.795", "F 0.774 1.932 -1.883", "F 1.045 1.127 0.758", "F -0.193 0.658 2.637", "O 3.557 0.506 0.376", "O -2.555 -0.495 1.996", "O -2.260 -1.192 -0.646", "H 2.766 -0.651 -0.650", "H 0.217 -1.680 0.431", "H 0.052 -2.237 -1.938", "H -3.237 0.181 2.127", "H 3.998 1.199 -0.139", "H 2.670 0.879 0.610", "H 0.389 0.877 1.766", "H -1.711 -0.054 2.247", "H -2.431 -0.924 0.290", "H -2.984 -0.800 -1.157"], "saddle 1": ["O -0.670 1.115 0.295", "Si 0.769 1.148 1.079", "Si 0.968 3.497 1.259", "F 0.974 4.287 -0.151", "F -0.218 4.224 2.082", "F 2.309 4.024 1.990", "F 0.721 -1.316 0.910", "F -1.089 -2.573 1.589", "O -2.300 -0.919 -0.269", "O 1.293 -1.732 -1.641", "O -1.235 -1.727 -2.672", "H -0.243 -2.007 1.298", "H 0.794 0.708 2.490", "H 1.980 0.788 0.313", "H 1.118 -1.568 -0.680", "H -0.293 -1.758 -2.367", "H -2.060 -1.616 0.374", "H -1.986 -1.260 -1.142", "H 1.814 -0.969 -1.934", "H -1.201 0.288 0.113", "H -1.446 -2.635 -2.937"], "intermediate 1": ["O -0.035 -1.183 -0.061", "Si -1.416 -0.571 0.699", "Si -0.494 -1.547 2.785", "F -1.420 -1.394 4.133", "F 0.943 -0.986 3.347", "F -0.201 -3.163 2.809", "F -2.020 0.100 -0.818", "F 0.509 -0.877 -2.781", "O 1.428 1.250 -2.188", "O 2.212 0.410 0.284", "O -0.950 2.436 -1.711", "H -0.010 -1.107 -1.039", "H -2.642 -1.400 0.852", "H -1.405 0.783 1.318", "H 0.927 0.058 -2.564", "H 0.615 1.793 -1.999", "H 1.821 1.054 -1.297", "H 3.031 -0.107 0.304", "H 1.485 -0.256 0.273", "H -1.408 1.637 -1.366", "H -0.970 3.072 -0.979"], "saddle 2": ["O 0.306 -1.202 1.188", "Si -0.798 -0.585 2.260", "Si -2.088 0.697 0.008", "F -1.205 1.853 -0.850", "F -3.456 1.620 0.225", "F -2.620 -0.169 -1.329", "F -0.098 -1.223 3.641", "F 1.453 -0.399 -2.928", "O 1.489 1.502 -1.478", "O -0.258 -1.868 -1.361", "O 2.506 0.405 0.734", "H 0.058 -1.401 0.246", "H -2.116 -1.238 2.356", "H -0.662 0.839 2.614", "H 1.476 0.444 -2.312", "H 0.557 1.712 -1.265", "H 1.887 1.168 -0.623", "H -1.143 -1.561 -1.621", "H 0.355 -1.399 -1.968", "H 1.764 -0.202 0.973", "H 2.594 1.006 1.490"], "intermediate 2": ["O 0.377 -1.094 1.718", "Si -0.841 -1.235 2.789", "Si -2.220 1.635 -1.595", "F -1.488 2.201 -0.164", "F -0.813 1.812 -2.551", "F -1.939 -0.012 -1.257", "F -1.990 -0.133 2.450", "F 2.181 -1.107 -2.129", "O 1.745 1.203 -1.720", "O -0.016 -1.931 -0.715", "O 1.026 1.507 0.838", "H 0.257 -1.459 0.778", "H -0.328 -0.900 4.127", "H -1.514 -2.546 2.704", "H 1.999 -0.087 -1.959", "H 0.887 1.430 -2.137", "H 1.567 1.307 -0.740", "H -0.685 -1.280 -1.007", "H 0.782 -1.729 -1.250", "H 0.125 1.813 0.616", "H 0.887 0.607 1.205"], "saddle 3": ["O -0.206 -0.543 -1.302", "Si 0.963 -1.633 -1.030", "Si -0.387 -1.278 3.034", "F 1.265 -1.385 3.314", "F -0.843 -1.065 4.635", "F -0.682 -2.928 2.964", "F 0.318 -3.005 -0.430", "F -1.727 -0.603 -3.226", "O -1.388 0.569 0.495", "O -0.255 2.963 0.364", "O 0.692 2.071 -2.045", "H -1.105 -0.587 -2.447", "H 1.617 -2.019 -2.296", "H 1.914 -1.169 0.001", "H 0.461 3.088 1.006", "H -1.134 0.075 1.339", "H -0.982 1.488 0.557", "H -0.810 0.013 -0.386", "H 0.195 2.759 -0.494", "H 0.439 1.138 -1.881", "H 1.653 2.051 -2.171"], "intermediate 3": ["O -0.116 -0.535 -1.422", "Si 0.942 -1.719 -1.160", "Si -0.316 -1.163 2.950", "F 1.330 -1.465 2.933", "F -0.425 -0.696 4.554", "F -0.818 -2.744 3.159", "F 0.277 -2.865 -0.200", "F -1.601 -0.481 -3.322", "O -1.459 0.490 0.443", "O -0.541 2.898 0.362", "O 0.888 2.034 -1.771", "H -0.969 -0.516 -2.521", "H 1.307 -2.428 -2.408", "H 2.133 -1.254 -0.417", "H 0.027 3.118 1.117", "H -1.141 0.005 1.299", "H -1.131 1.459 0.500", "H -0.913 0.050 -0.343", "H 0.079 2.713 -0.393", "H 0.596 1.093 -1.691", "H 1.852 2.007 -1.671"], "saddle 4": ["O -0.077 -0.527 -1.490", "Si 0.966 -1.708 -1.189", "Si -0.347 -1.125 2.839", "F 1.285 -1.383 2.846", "F -0.529 -0.572 4.387", "F -0.866 -2.679 3.055", "F 0.326 -2.759 -0.109", "F -1.637 -0.568 -3.309", "O -1.471 0.451 0.479", "O -0.494 2.910 0.454", "O 0.874 2.038 -1.728", "H -0.962 -0.562 -2.527", "H 1.265 -2.532 -2.384", "H 2.202 -1.216 -0.538", "H 0.101 3.089 1.198", "H -1.058 -0.131 1.416", "H -1.147 1.403 0.559", "H -0.956 0.064 -0.310", "H 0.100 2.707 -0.315", "H 0.585 1.091 -1.674", "H 1.841 2.011 -1.660"], "the products' complex": ["O -1.160 -0.495 0.885", "Si -0.792 0.246 2.378", "Si -1.212 1.149 -1.307", "F -1.184 2.083 -2.613", "F -1.569 -0.289 -1.894", "F -2.480 1.673 -0.493", "F 0.877 0.383 1.842", "F -2.453 0.091 2.893", "O 2.702 1.122 -0.087", "O 1.670 -0.423 -2.214", "O 0.639 -2.160 -0.353", "H 2.044 0.894 0.600", "H -0.349 -0.605 3.510", "H -0.884 1.725 2.457", "H 2.350 -0.864 -2.744", "H 0.120 -2.885 -0.733", "H 1.316 -1.125 -1.612", "H 0.049 1.307 -0.625", "H -2.058 -0.859 0.869", "H 2.394 0.626 -0.878", "H -0.020 -1.593 0.116"], "saddle 5": ["O -0.331 1.424 -0.733", "Si -0.616 2.642 0.347", "Si 2.976 -0.581 -1.163", "F 2.305 -0.679 0.408", "F 2.207 0.902 -1.529", "F 1.769 -1.536 -1.889", "F -0.150 3.981 -0.537", "F -1.296 1.025 1.734", "O -1.363 -2.644 0.576", "O -1.007 -1.127 -1.632", "O 0.050 -0.893 1.889", "H -0.468 -1.636 1.434", "H -2.043 2.940 0.503", "H 0.345 2.783 1.452", "H -1.289 -2.160 -0.292", "H 0.869 -0.772 1.355", "H -0.940 -0.219 -1.260", "H -0.919 -3.495 0.436", "H -0.079 -1.343 -1.847", "H 0.588 1.315 -1.057", "H -0.606 0.075 1.806"], "intermediate 4": ["O 1.158 -1.164 -0.594", "Si 1.861 -0.893 0.937", "Si -2.667 -1.802 -0.593", "F -2.097 -0.881 0.722", "F -1.194 -2.620 -0.838", "F -2.333 -0.576 -1.752", "F 1.314 -2.447 1.491", "F 2.405 0.689 0.355", "O 0.437 2.411 -0.370", "O 0.054 0.574 -2.033", "O -1.560 1.771 1.359", "H -0.277 2.245 0.301", "H 3.277 -1.289 1.126", "H 1.059 -0.212 1.983", "H -0.888 0.269 -2.013", "H -1.752 0.833 1.159", "H 0.133 1.421 -1.413", "H 1.229 1.957 -0.004", "H 0.516 -1.900 -0.615", "H 0.572 -0.154 -1.485", "H -1.249 1.769 2.278"], "saddle 6": ["O 0.146 0.455 2.316", "Si -1.198 -0.584 2.177", "Si -0.919 1.532 -1.765", "F -1.304 0.078 -2.473", "F -2.418 1.979 -1.249", "F -0.811 2.462 -3.122", "F -0.164 -1.709 1.290", "F -2.199 0.536 3.063", "O 1.420 1.269 0.165", "O 2.638 -0.750 -0.999", "O 0.288 -2.087 -1.331", "H 0.995 0.920 1.011", "H -1.405 -1.621 3.217", "H -2.063 -0.451 0.979", "H 3.022 -0.485 -1.850", "H -0.305 -1.490 -1.819", "H 1.830 -1.282 -1.227", "H 0.510 1.432 -0.580", "H -0.051 1.255 2.828", "H 1.948 0.509 -0.246", "H 0.039 -1.967 -0.386"]}, "run_times": ["search by a learned potential (OrbMol-v2) plus a model of solvation, 2 runs (12 to 21 atoms): 333 to 878 s each on 16 vCPUs (AMD EPYC, Intel Xeon).", "convergence of saddles, with the descents to their ends, by B3LYP-D4 in C-PCM water, in PySCF, 16 runs (21 atoms): 38 to 1,149 s each on 8 vCPUs (AMD EPYC, Intel Xeon).", "relaxation of the lowest candidates by B3LYP-D4 in C-PCM water, in PySCF, 8 runs (21 atoms): 41 to 436 s each on 8 vCPUs (AMD EPYC, Intel Xeon).", "vibrations by B3LYP-D4 in C-PCM water, in PySCF, 12 runs (21 atoms): 342 to 625 s each on 16 vCPUs (AMD EPYC, Intel Xeon).", "def2-TZVPD single points in PySCF, in four functionals in SMD water, and in ωB97M-V also in C-PCM and a vacuum, 19 runs (2 to 21 atoms): 11 to 941 s each on 4 vCPUs (AMD EPYC, Intel Xeon).", "search by a learned potential (OrbMol-v2) plus a model of solvation, 4 runs (2 to 9 atoms): 11 to 172 s each on 4 vCPUs (AMD EPYC).", "relaxation of the lowest candidates by B3LYP-D4 in C-PCM water, in PySCF, 5 runs (2 to 12 atoms): 12 to 105 s each on 4 vCPUs (AMD EPYC, Intel Xeon).", "vibrations by B3LYP-D4 in C-PCM water, in PySCF, 5 runs (2 to 12 atoms): 7 to 189 s each on 4 vCPUs (AMD EPYC)."]}